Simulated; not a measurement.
{"formula": "Ni2Se2BrCl", "space_group": "Pmm2", "property": "orbital make-up of the electronic states", "method": {"name": "r²SCAN+rVV10, with Löwdin's projections of the states", "program": "our DFT code", "known_error": "In our tests on 61 crystals, our DFT code and VASP agreed within 0.05 eV on a centre and 1 point on a share nine times in ten, but another choice of orbitals often changes a share by 10 to 60% of itself, and typically moves a centre by 0.1 eV, or by 0.3 for an early metal's d and 0.7 for a metal's p."}, "notes": ["Our DFT code projects the states on free atoms' orbitals, made orthogonal by Löwdin's method, and our own script averages over energy, so counts and shares are approximate.", "A shell's centre is the mean energy of the middle 80% of its filled states, over all its element's atoms, and its marks are the means around their 10% and 90% points. Its count includes its share of the bonds, so a formally empty shell has one too.", "Energies are from the Fermi level, and states are counted down to −12 eV, or −17 for Se 4p, Br 4p and Cl 3p. A shell may have gaps between its marks, so its centre is a mean and needn't be a level. Weight in a distant band can pull a mark far out, and the centre too.", "Densities of states are of both spins, and are converged to about 5%, except beside narrow peaks and in dips. Those at the Fermi level are averaged over about 0.1 eV, so beside a steep edge they take in its tail.", "The rest of the states lies in shells that aren't named, such as most elements' outer s, or in no orbital, as between the atoms. Most metals' empty p shells aren't projected on, so their neighbours' counts and shares take in part of that weight.", "These states are calculated without spin–orbit coupling, which would split Br 4p and Se 4p.", "The remaining notes are on the crystal's structure and ground state.", "Without a U, r²SCAN+rVV10 can turn an insulating oxide or halide with moments into a metal.", "r²SCAN+rVV10 can give a metal moments that are too large, or that the real one lacks, and can choose the wrong order."], "values": {"filled_shells": {"Ni 3d": {"electrons_per_atom": 8.6, "centre_eV": -2.63, "lower_mark_eV": -4.6, "upper_mark_eV": -1.4}, "Se 4p": {"electrons_per_atom": 4.3, "centre_eV": -3.83, "lower_mark_eV": -6.1, "upper_mark_eV": -1.2}, "Br 4p": {"electrons_per_atom": 5.3, "centre_eV": -3.43, "lower_mark_eV": -5.6, "upper_mark_eV": -1.4}, "Cl 3p": {"electrons_per_atom": 5.4, "centre_eV": -3.94, "lower_mark_eV": -5.8, "upper_mark_eV": -1.7}}, "states_at_the_fermi_level_per_eV_per_atom": 0.35, "mean_states_per_eV_per_atom_in_ranges_from_the_fermi_level": {"−1.5 to 0 eV": 0.45, "−0.3 to 0 eV": 0.26, "0 to 0.3 eV": 0.45, "0 to 1.5 eV": 0.65}, "shares_at_the_fermi_level_percent": {"Se 4p": 46, "Ni 3d": 36, "Br 4p": 8, "Cl 3p": 7, "the rest": 3}, "states_at_the_fermi_level_per_eV_per_atom_of_its_element": {"Ni 3d": 0.38, "Se 4p": 0.48, "Br 4p": 0.17, "Cl 3p": 0.15}}, "structure": {"cell": {"a": 3.371, "b": 5.071, "c": 7.061}, "sites": [["Ni", "1a", 0, 0, 0], ["Ni", "1d", 0.5, 0.5, 0.2609], ["Se", "1b", 0, 0.5, 0.0317], ["Se", "1c", 0.5, 0, 0.2296], ["Br", "1b", 0, 0.5, 0.5002], ["Cl", "1c", 0.5, 0, 0.7835]], "relaxed_in": "r²SCAN+rVV10", "starting_structure": "a calculated one, made by putting other elements into a structure from the Materials Project or the Crystallography Open Database and relaxing it with the learned potential PET-OMat"}, "ground_state": {"method": "r²SCAN+rVV10", "program": "our DFT code", "energy_above_hull_meV_per_atom": 109, "magnetic_order": "antiferromagnetic"}, "notes_on_the_results": {"notes": ["Within 1.5 eV of the Fermi level the density of states, per eV and atom and averaged over about 0.1 eV, is highest (1.52) at the lower end of that range. Within 1.5 eV of the Fermi level it is lowest (0.21) at −0.35 eV."]}, "run_times": {"this_property": ["Our DFT code, r²SCAN+rVV10 single point with density of states (12 atoms, 245 k-points, 1,440-point k-mesh for the density of states, spin-polarised): 2.4 min on 16 vCPUs (AMD EPYC)."]}}